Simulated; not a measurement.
{"step": "AlH3Cl* → AlH2Cl* + H*", "face": "θ-CuAl₂(001)", "about": "Part of a network of reactions for the thermal atomic layer deposition of CuAl2 on itself. The slab was cut from the crystal at rev-vdW-DF2's lattice (a = 6.044, c = 4.870 Å), and is 7.1 Å thick, with its lowest 55% of atoms held and Al outermost. In rev-vdW-DF2 it had the lowest surface energy of 29 endings of 9 low-index faces that aren't polar, each in its smallest cell, at chemical potentials midway between those of the film's equilibria with its two neighbouring solids. In rev-vdW-DF2's tests of this slab with Cl, CO and an adatom, a finer k-mesh than the energies' moved an energy of adsorption by up to 0.07 eV (5.8%), a wider cell (where the site was the same) by 0.02 eV (1.8%), and more held layers by 0.10 eV (8.0%), where the percentages are of those energies' mean size. The film is taken to be this form of the crystal, though it may grow in another, or be amorphous.", "method": "Plane-wave PAW DFT in our DFT code. rev-vdW-DF2 made the structures and vibrations, from starts that learned potentials proposed, and r²SCAN+rVV10, optB88-vdW and RPBE are single points on those structures. optB88-vdW is close kin to rev-vdW-DF2, so their agreement shows little, and RPBE has no dispersion, so it binds large fragments too weakly. A star marks what is adsorbed. Each fragment is alone in its cell on a clean face, where a film that grows is crowded and rough. Energies are electronic, with no zero-point energy unless they say so. The slab is Al64Cu24, with its lowest 48 atoms held, in a cell of 1.46 nm² by 25 Å, with a dipole correction. Its k-mesh is 3×3 for structures and 3×3 for energies, which are extrapolated from a Gaussian smearing of 0.2 eV. Each energy had a search for lower electronic states. rev-vdW-DF2's also tested for a magnet, and the other methods have spin only where it found one. Wavenumbers are with the slab held still, so by the reduced mass the stretch of a bond to one of its atoms is too low, by up to about half where that atom is much the lighter. Reactants and products are each at their lowest found, and apart, from runs that aren't among those timed here. Atoms count as bonded within 1.22 times the sum of their covalent radii plus 0.1 Å, and hollows of different stacking aren't told apart.", "search": "The learned potential PET-MAD began 18 scans and 40 guesses with the bonds half made, and refined the lowest, which it also tried at 24 other places. Another learned potential climbed from 32 copies of the lowest tops. DFT tried 3 of the lowest paths, and a lower one may exist. Moves between sites and conformers are taken to be faster than the step. One calculator jumped between all these structures, which is the likely cause of any warning on its trajectory's energy.", "known_errors": ["Against 15 barriers of small molecules on Ru, Rh, Ir and NiAl, derived from measurements (three are those of functionals that match molecular beams, one of them RPBE), the mean absolute error was 0.41 eV (46% of the mean size) in rev-vdW-DF2, 0.50 (55%) in r²SCAN+rVV10, 0.35 (39%) in optB88-vdW and 0.16 (18%) in RPBE. On average rev-vdW-DF2 put the 7 from the gas 0.56 eV (77%) too low, the 5 splittings on the surface 0.29 eV (31%) too low and the 3 recombinations 0.28 eV (22%) too high. In rev-vdW-DF2, 29 differences between them of over 0.2 eV (0.87 on average) were 58% off, and 86% had the right sign. So rev-vdW-DF2 missed our pass mark (0.2 eV and 25%, with differences under 50% off and 85% right in sign). RPBE met it. Trends between faces are barely tested. No measured case had a halogen, a precursor or a large ligand, or was on Mo or a silicide.", "In all 26 whole reactions that were checked against tabulated enthalpies (of metal halides, carbonyls and RuO₄), all four methods put the way from the gaseous precursor to the film too far uphill, by a mean 1.6 to 1.9 eV a molecule (47% to 57% of the mean size). Their spread doesn't show this error, and how it's shared among the steps is unknown.", "A random 162 steps were searched again on PET-MAD alone, about three times as hard and from another seed. In rev-vdW-DF2 its top was over 0.1 eV lower (about 14% of a typical barrier) in 24, and that much higher in 11. Only 10 of the lower ones were converged saddles that lead to the products, and those were at most 0.5 eV lower.", "As a test of the program alone, VASP made r²SCAN+rVV10 single points on the same structures for 1099 steps of smaller fragments without spin. Its barriers differed from our DFT code's by a mean 0.004 eV (0.6% of their mean size), and by at most 0.03."], "outcome": "The top is a saddle that was converged on DFT's forces, with a negative curvature along its mode. DFT relaxations from its two sides gave the structures before and after it. Those could stop at 0.05 eV/Å, so either may be a shelf and no true minimum.", "top_above_the_reactants_eV": {"rev-vdW-DF2": 0.56, "r²SCAN+rVV10": 0.63, "optB88-vdW": 0.51, "RPBE": 0.49, "range": "0.14 eV, 26% of their mean size (0.12 eV without RPBE)"}, "reaction_energy_eV": {"rev-vdW-DF2": 0.28, "r²SCAN+rVV10": 0.36, "optB88-vdW": 0.24, "RPBE": 0.14, "range": "0.22 eV, 86% of their mean size (0.12 eV without RPBE)", "signs": "agree"}, "rates": {"about": "By transition-state theory, at kT/h over the highest in free energy of the top and the two sides, with no tunnelling, diffusion or count of equivalent paths. Where two fragments meet, a constant is per site, and is to be multiplied by both coverages. The adsorbate's atoms vibrate harmonically on a rigid slab, with imaginary modes and those under 50 cm⁻¹ raised to that, which understates the entropy of what is loosely bound.", "°C": [200, 300, 400], "forward": {"rev-vdW-DF2_zero_point_change_to_the_top_eV": -0.07, "rev-vdW-DF2_prefactor_over_the_top_at_300_°C_per_s": "3.8e+13", "log10_rate_constant_per_s": {"rev-vdW-DF2": [8.3, 9.3, 10.0], "r²SCAN+rVV10": [7.5, 8.7, 9.5], "optB88-vdW": [8.8, 9.8, 10.4], "RPBE": [9.0, 9.9, 10.5], "range": [1.5, 1.2, 1.0], "range_without_RPBE": [1.3, 1.1, 0.9]}}, "backward": {"rev-vdW-DF2_zero_point_change_to_the_top_eV": -0.04, "rev-vdW-DF2_prefactor_over_the_top_at_300_°C_per_s": "5.7e+12", "log10_rate_constant_per_s": {"rev-vdW-DF2": [10.2, 10.7, 11.1], "r²SCAN+rVV10": [10.2, 10.7, 11.1], "optB88-vdW": [10.3, 10.8, 11.1], "RPBE": [9.4, 10.0, 10.5], "range": [0.9, 0.8, 0.6], "range_without_RPBE": [0.1, 0.1, 0.0]}}}, "in_rev-vdW-DF2": {"apart": {"AlH3Cl*": "Al to 4 Al and 1 Cu; Cl to 1 Al; H to 1 Al (×3)", "AlH2Cl*": "Al to 4 Al and 1 Cu; H to 1 Al (×2)", "H*": "H to 1 Al"}, "along_the_path": {"before": {"eV_against_the_top_on_the_structures_mesh": -0.55, "parting_Al1–H5_Å": 1.87, "bonded": "Al to 3 Al; Cl to 1 Al; H to 1 Al (×2)"}, "top": {"eV_against_the_top_on_the_structures_mesh": 0.0, "parting_Al1–H5_Å": 3.73, "bonded": "Al to 2 Al; Cl to 1 Al; H to 1 Al (×2)"}, "after": {"eV_against_the_top_on_the_structures_mesh": -0.27, "parting_Al1–H5_Å": 4.59, "bonded": "Al to 2 Al; Cl to 1 Al; H to 1 Al; H to 2 Al"}}, "at_the_top": {"bonds_to_the_slab_Å": {"Al1–Al(s)": [2.62, 2.73], "Cl2–Al(s)": [2.44], "H4–Al(s)": [1.76], "H5–Al(s)": [1.63]}, "own_bonds_Å": {"Al1–Cl2": 2.28, "Al1–H3": 1.58, "Al1–H4": 1.74}, "bader_charge_e": "not given, as its basins were doubtful", "work_function_eV": {"clean": 4.06, "with_it": 4.31}, "largest_move_of_a_slab_atom_Å": 0.35, "wavenumbers_cm-1": "424i 71 90 146 154 239 337 395 425 500 605 1192 1335 1634 1878", "structure_Å": "Al1 0.00 0.00 2.26; Cl2 -1.58 -1.62 2.57; H3 0.37 0.70 3.64; H4 1.29 -1.10 1.87; H5 2.61 2.54 1.48; Al(s) 1.29 -1.08 0.11; Al(s) -0.78 1.01 -0.03; Al(s) -1.95 -2.02 0.19; Al(s) 2.11 2.05 0.01"}}, "run_times": ["a search for a fragment's poses with the learned potential PET-MAD (93 atoms): 189 s on 16 vCPUs (AMD EPYC).", "a search for a step's saddles with the learned potential PET-MAD (93 atoms): 803 s on 16 vCPUs (AMD EPYC).", "rev-vdW-DF2 search for a saddle and its ends in our DFT code, with the learned potential PET-MAD choosing the steps, 2 runs (93 atoms): 790 to 1,241 s each on 16 vCPUs (AMD EPYC).", "rev-vdW-DF2 relaxation of a slab in our DFT code (88 atoms): 45 s on 16 vCPUs (AMD EPYC).", "rev-vdW-DF2 single point on a slab in our DFT code, with a search for lower electronic states, 3 runs (88 to 93 atoms): 29 to 243 s each on 16 vCPUs (AMD EPYC).", "r²SCAN+rVV10 single point on a slab in our DFT code, with a search for lower electronic states, 2 runs (88 to 93 atoms): 112 to 158 s each on 16 vCPUs (AMD EPYC).", "optB88-vdW single point on a slab in our DFT code, with a search for lower electronic states, 2 runs (88 to 93 atoms): 32 to 60 s each on 16 vCPUs (AMD EPYC).", "RPBE single point on a slab in our DFT code, with a search for lower electronic states, 2 runs (88 to 93 atoms): 34 to 45 s each on 16 vCPUs (AMD EPYC).", "searches for saddles and their ends with a learned potential, and not DFT (93 atoms): 11 s on one shared H100.", "rev-vdW-DF2 force constants of an adsorbate by finite differences in our DFT code (93 atoms): 734 s on 16 vCPUs (AMD EPYC)."]}